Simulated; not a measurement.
{"formula": "YZn3", "space_group": "Cmcm", "property": "orbital make-up of the electronic states", "method": {"name": "r²SCAN, with Löwdin's projections of the states", "program": "our DFT code", "known_error": "In our tests on 61 crystals, our DFT code and VASP agreed within 0.05 eV on a centre and 1 point on a share nine times in ten, but another choice of orbitals often changes a share by 10 to 60% of itself, and typically moves a centre by 0.1 eV, or by 0.3 for an early metal's d and 0.7 for a metal's p."}, "notes": ["Our DFT code projects the states on free atoms' orbitals, made orthogonal by Löwdin's method, and our own script averages over energy, so counts and shares are approximate.", "A shell's centre is the mean energy of the middle 80% of its filled states, over all its element's atoms, and its marks are the means around their 10% and 90% points. Its count includes its share of the bonds, so a formally empty shell has one too.", "In our tests against measurement (in arXiv:1505.05245 and arXiv:2007.11150), r²SCAN put the d states of Zn and Cd 1.6 to 3.2 eV too high.", "Energies are from the Fermi level, and states are counted down to −17 eV. A shell may have gaps between its marks, so its centre is a mean and needn't be a level. Weight in a distant band can pull a mark far out, and the centre too.", "Densities of states are of both spins, and are converged to about 5%, except beside narrow peaks and in dips. Those at the Fermi level are averaged over about 0.1 eV, so beside a steep edge they take in its tail.", "The d shell of Y is wide enough to take in part of the neighbours' states, so its weight in the filled states and at the Fermi level can be too high."], "caution": "Some of these results are doubtful; see the notes after them.", "values": {"filled_shells": {"Y 4d": {"electrons_per_atom": 2.8, "centre_eV": -1.92, "lower_mark_eV": -6.0, "upper_mark_eV": -0.2}, "Zn 3d": {"electrons_per_atom": 10.0, "centre_eV": -7.26, "lower_mark_eV": -7.7, "upper_mark_eV": -6.8}}, "states_at_the_fermi_level_per_eV_per_atom": 0.47, "mean_states_per_eV_per_atom_in_ranges_from_the_fermi_level": {"−1.5 to 0 eV": 0.54, "−0.3 to 0 eV": 0.66, "0 to 0.3 eV": 0.33, "0 to 1.5 eV": 0.31}, "shares_at_the_fermi_level_percent": {"Y 4d": 58, "Zn 3d": 2, "the rest": 40}, "states_at_the_fermi_level_per_eV_per_atom_of_its_element": {"Y 4d": 1.09, "Zn 3d": 0.01}}, "structure": {"cell": {"a": 4.35, "b": 10.105, "c": 6.553}, "sites": [["Y", "4c", 0, 0.0913, 0.25], ["Zn", "4c", 0, 0.7958, 0.25], ["Zn", "8f", 0, 0.3774, 0.0593]], "relaxed_in": "r²SCAN", "starting_structure": "a calculated one from the Alexandria database"}, "ground_state": {"method": "r²SCAN", "program": "our DFT code", "energy_above_hull_meV_per_atom": 0, "magnetic_order": "none"}, "notes_on_the_results": {"notes": ["Within 1.5 eV of the Fermi level the density of states, per eV and atom and averaged over about 0.1 eV, is highest (0.73) at −0.30 eV. It stays above half of that from −1.33 to +0.13 eV. Within 1.5 eV of the Fermi level it is lowest (0.23) at +0.35 eV.", "The rest of the states lies in shells that aren't named, such as most elements' outer s, or in no orbital, as between the atoms. At the Fermi level it is so large that the named shells are a poor description. Most metals' empty p shells aren't projected on, so their neighbours' counts and shares take in part of that weight."]}, "run_times": {"this_property": ["Our DFT code, r²SCAN single point with density of states (8 atoms, 486 k-points, 2,890-point k-mesh for the density of states): 27 s on 16 vCPUs (AMD EPYC)."]}}